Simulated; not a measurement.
{"formula": "BaUTe4", "space_group": "C2/m", "property": "lattice thermal conductivity", "of": {"temperature_K": 300}, "method": {"name": "the phonons' Boltzmann equation with three-phonon, four-phonon and isotope scattering but none by electrons or spins, and wave-like tunnelling between branches, on forces from r²SCAN+rVV10", "program": "The DFT code, phono3py 4.13 and FourPhonon 1.3, with our own scripts for the force constants", "known_error": "In our test on six metals, against the lattice's part in published calculations that have the electrons' scattering, three came within 15% and three were about 2 to 4 times too high, and four carbides and nitrides that we checked for their high values were 4 to 9 times too high."}, "notes": ["The crystal is taken as perfectly ordered, and any mixing of its elements on one kind of site, as in a solid solution, would usually lower the conductivity, and greatly if their masses differ widely.", "The conductivity is a mean over directions, for the perfect lattice as it is at 0 K, whether or not that survives to this temperature.", "The force constants were fitted to the forces in 118 randomly displaced supercells, without the long-range forces of Born charges, which need a gap.", "The forces are those of the ferromagnetic state that was calculated, at 0 K. Heat that the spins carry is left out, and so is their scattering of phonons. That scattering would lower the lattice's part, above all where the spins are disordered.", "The strongest bonds set the cubic forces' share, which says little of a loosely held atom.", "The carriers' medians are weighted by the heat that each mode carries, and that of the free path needn't be the product of the other two. These medians follow whichever modes still carry the heat, so more scattering can raise them.", "Branches are counted from the lowest at each wavevector.", "The phonons' mesh has 770 wavevectors, and a listed mode's share of the heat is that of all its equivalent wavevectors together. The modes nearest Γ also stand for the longer waves that the mesh misses, so their shares, and those of the lowest frequencies, depend on the mesh.", "Tunnelling between branches is in the conductivity, and is left out of the shares of the heat and of the medians.", "An element's sites are numbered in the order in which the structure lists them.", "The heat capacity and the diffusivity too are the vibrations' alone.", "The supercells' electrons are smeared by 0.2 eV, which weakens any anomaly that comes from the Fermi surface.", "Wavevectors q are in the reciprocal axes of the conventional cell.", "The vibrations are calculated without spin–orbit coupling, which can shift them with such heavy atoms.", "The remaining notes are on the crystal's structure and ground state.", "A partly filled 5f shell has several states in r²SCAN, and a calculation can end in one that is up to 0.1 eV per atom above the lowest, with another gap and another ranking of the magnetic orders. In our tests, r²SCAN's volumes for metals with moments on uranium ran from 4% too small to 7% too large.", "DFT can miss strong correlation in the 5f bands of uranium, so the real states at the Fermi level may be quite different.", "r²SCAN+rVV10 can give a metal moments that are too large, or that the real one lacks, and can choose the wrong order."], "caution": "Some of these results are doubtful; see the notes after them.", "values": {"conductivity_W_per_m_K": 1.2, "conductivity_by_axis_W_per_m_K": {"a": 0.89, "b": 1.6, "c": 0.94}, "principal_conductivities_W_per_m_K": [0.84, 1.2, 1.6], "isotopically_pure_conductivity_W_per_m_K": 1.2, "conductivity_in_100_nm_grains_W_per_m_K": 0.99, "conductivity_by_axis_within_one_100_nm_grain_W_per_m_K": {"a": 0.66, "b": 1.4, "c": 0.73}, "frequency_below_which_heat_is_carried_in_100_nm_grains_cm-1": {"50%": 41, "90%": 93}, "percent_of_heat_by_the_lowest_three_branches_in_100_nm_grains": 57, "lattice_thermal_diffusivity_mm2_per_s": 1.0, "isochoric_heat_capacity_MJ_per_m3_K": 1.18, "heat_carriers": {"median_free_path_nm": 13, "median_speed_km_per_s": 1.5, "median_lifetime_ps": 8.7, "percent_of_heat_capacity_that_carries_half_the_heat": 2.1}, "frequency_below_which_heat_is_carried_cm-1": {"50%": 34, "90%": 89}, "percent_of_heat_by_frequency_cm-1": {"0 to 20": 26, "20 to 40": 32, "40 to 60": 19, "60 to 80": 10, "80 to 100": 8, "100 to 120": 4, "over 120": 1}, "percent_of_heat_by_branch": {"1": 22, "2": 21, "3": 22, "4": 4, "5": 3, "6": 2, "7 to 36": 26}, "modes_that_carry_the_most_heat": [{"branch": 3, "at": "q = (0, 0, 1/7)", "equivalent_wavevectors": 2, "frequency_cm-1": 17, "speed_km_per_s": 3.0, "lifetime_ps": 66, "percent_of_heat": 2.6}, {"branch": 2, "at": "q = (1/5, 0, 0)", "equivalent_wavevectors": 2, "frequency_cm-1": 8, "speed_km_per_s": 1.6, "lifetime_ps": 190, "percent_of_heat": 2.3}, {"branch": 1, "at": "q = (1/5, 0, 0)", "equivalent_wavevectors": 2, "frequency_cm-1": 8, "speed_km_per_s": 1.6, "lifetime_ps": 190, "percent_of_heat": 2.1}, {"branch": 1, "at": "q = (0, 1/11, 0)", "equivalent_wavevectors": 2, "frequency_cm-1": 7, "speed_km_per_s": 1.5, "lifetime_ps": 150, "percent_of_heat": 1.5}, {"branch": 3, "at": "q = (1/5, 0, 0)", "equivalent_wavevectors": 2, "frequency_cm-1": 17, "speed_km_per_s": 3.1, "lifetime_ps": 27, "percent_of_heat": 1.2}, {"branch": 3, "at": "q = (1/5, 1/11, 0)", "equivalent_wavevectors": 4, "frequency_cm-1": 22, "speed_km_per_s": 3.0, "lifetime_ps": 17, "percent_of_heat": 1.2}, {"branch": 3, "at": "q = (1/5, 0, −1/7)", "equivalent_wavevectors": 2, "frequency_cm-1": 14, "speed_km_per_s": 2.9, "lifetime_ps": 33, "percent_of_heat": 1.1}, {"branch": 3, "at": "q = (0, 1/11, 1/7)", "equivalent_wavevectors": 4, "frequency_cm-1": 24, "speed_km_per_s": 3.2, "lifetime_ps": 15, "percent_of_heat": 1.1}], "heat_capacity_weighted_anharmonic_linewidth_percent_of_frequency": 1.8, "cubic_forces_at_classical_thermal_displacements_percent_of_harmonic": 20, "four_phonon_percent_of_heat_carrying_phonons_scattering": 11, "tunnelling_percent_of_conductivity": 11}, "structure": {"cell": {"a": 16.161, "b": 6.309, "c": 10.456, "beta": 128.88}, "sites": [["Ba", "4i", 0.1014, 0, 0.3057], ["U", "4i", 0.3604, 0, 0.2242], ["Te", "4i", 0.0988, 0, 0.6534], ["Te", "4i", 0.3882, 0, 0.552], ["Te", "8j", 0.1422, 0.2493, 0.0426]], "relaxed_in": "r²SCAN+rVV10", "starting_structure": "a calculated one from the Materials Project"}, "ground_state": {"method": "r²SCAN+rVV10", "program": "dft", "energy_above_hull_meV_per_atom": 0, "magnetic_order": "ferromagnetic", "kind_of_order_is_decided_in_this_method": false}, "notes_on_the_results": {"notes": ["The direction of the lowest principal value lies 21° from a.", "In r²SCAN+rVV10 the crystal has no gap, or one of under 0.1 eV. Heat that electrons carry, which is most of a good metal's, is left out, and so is their scattering of phonons. In our test, InAs, InSb and black phosphorus, whose calculated gaps are under 0.1 eV, came within 13% of their measured conductivities. Cu, TiC and θ-TaN came within 15% of the lattice's part in published calculations that have that scattering, but W was 4 times as high. Al was about 2 to 3.5 times as high as published even without it. TiN, HfN, TaC and NbC, which were checked for their high values, were 4 to 9 times as high as published lattice parts.", "The conductivity would be 14% higher without four-phonon scattering, and 1% lower in the relaxation-time approximation.", "Our own correction for the longest sound waves, which phono3py's mesh samples poorly, gives 9% of the conductivity.", "The grains' walls are taken to scatter every phonon. The conductivity in grains includes 0.13 W/(m K) of tunnelling, which was calculated again with the walls' scattering added to the modes' widths. The values by axis within one grain include tunnelling.", "Tunnelling isn't calculated again for the mean values without four-phonon scattering and with one isotope of each element, but is held at 0.13 W/(m K).", "By the fitted force constants, the lowest optical mode at Γ is 51 cm⁻¹, moving the atoms mostly along b, with 84% of its kinetic energy on Te (75% on Te3); and the lowest mode of the waves that double the cell, at q = (1, 0, 1/2), is 21 cm⁻¹, moving the atoms mostly along b, with 61% of its kinetic energy on Te (36% on Te3 and 16% on Te1) and 33% on U. Under 40 cm⁻¹ the fit can be off by tens of cm⁻¹, and can hide a weak instability. A mode can be low because its atoms are heavy, so these shares needn't show which atom is held most loosely.", "The fitted force constants give no imaginary phonon.", "Its stability wasn't tested further by a spectrum from frozen waves.", "The remaining notes are on the crystal's structure and ground state.", "The ground state's moments on uranium are the spins alone, without the orbital moments that spin–orbit coupling brings. The real moments on uranium, and their order, may be quite different, and in many such metals they vanish.", "The magnetic order is undecided, since the lowest states are too close to rank with confidence.", "Spin–orbit coupling takes the ground state's density of states at the Fermi level from 0.44 to 0.23 per eV per atom."]}, "run_times": {"this_property": ["Drawing of randomly displaced supercells: 2 s on 4 vCPUs (AMD EPYC).", "r²SCAN+rVV10 single point, 121 runs (spin-polarised): from 97 s (36 atoms, 24 k-points) to 29 min (60 atoms, 32 k-points) on 16 vCPUs (AMD EPYC), summing to 14 h.", "r²SCAN+rVV10 single point (60 atoms, 32 k-points, spin-polarised): 12 min on 32 vCPUs (AMD EPYC).", "phono3py and FourPhonon, phonon Boltzmann transport with three-phonon scattering and randomly sampled four-phonon processes, after a fit of force constants to given forces (12 atoms, 770 three-phonon q-points): 6.8 min on 16 vCPUs (AMD EPYC).", "Together these used 240 vCPU-hours."]}}